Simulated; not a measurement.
{"formula": "Y3Ag4InS8", "space_group": "R-3m", "property": "phonon spectrum", "method": {"name": "harmonic phonons by finite displacements in r²SCAN+rVV10", "program": "The DFT code for the forces and phonopy 4.13 for the interpolation, with our own scripts for the force constants and sums", "known_error": "In our tests of r²SCAN on insulators without moments, the highest optical frequency at Γ, without any longitudinal shift, was typically 1.3% from the measured one (91 crystals) and the entropy at 298 K 1.2% (62), with nine in ten within about 6 and 4%, but one soft polar mode was 30% too low."}, "notes": ["The force constants are from frozen waves at 4 distinct wavevectors, on a superlattice that is at least 15 Å across. The softest waves were calculated again with more k-points.", "The band gap in r²SCAN+rVV10 is too small for Born charges, so the LO–TO splitting is left out near Γ, and the top of each band of modes may be too low. So may the highest frequency, and any gap between the bands may be too wide or not be real.", "The sums over the modes are given whether or not the crystal survives to each temperature, and leave out anharmonicity and thermal expansion.", "An instability between the calculated wavevectors could be missed, as could a weak one to a uniform strain.", "The Debye temperature is that of a Debye spectrum with the same mean frequency, and can lie far from the usual one, which rests on the sound waves.", "The dispersion's lines are in the reciprocal axes of the conventional cell, and run from Γ up to the wave that doubles the primitive cell. A point with * is interpolated, which is least sure for the lowest branches, and can make a real mode imaginary. Without the LO–TO splitting, its longitudinal modes may be too low at ζ = 0, and any interpolated point is less sure.", "Wavevectors q are in the reciprocal axes of the conventional cell.", "The remaining notes are on the crystal's structure and ground state.", "r²SCAN+rVV10 puts Cu's and Ag's filled d levels too high, so such a compound's gap is typically 0.6 to 1.1 eV too narrow, and can close."], "caution": "Some of these results are doubtful; see the notes after them.", "values": {"has_imaginary_modes": false, "highest_frequency_cm-1": 312, "optical_frequencies_at_gamma_cm-1": [20, 20, 34, 38, 47, 47, 53, 53, 58, 58, 58, 72, 82, 82, 90, 90, 90, 94, 96, 96, 157, 157, 168, 168, 168, 199, 203, 203, 208, 211, 211, 212, 214, 214, 238, 246, 246, 250, 250, 271, 271, 275, 291, 299, 299], "frequencies_at_zone_boundary_cm-1": {"q = (0, 1/2, 1)": [28, 32, 33, 35, 37, 41, 43, 51, 52, 52, 55, 66, 72, 79, 79, 82, 84, 90, 98, 104, 123, 126, 132, 139, 164, 181, 190, 198, 199, 205, 213, 214, 215, 224, 238, 239, 240, 241, 247, 247, 254, 261, 263, 268, 275, 279, 285, 286], "q = (0, 0, 3/2)": [31, 31, 36, 36, 43, 43, 44, 47, 59, 59, 65, 71, 71, 78, 79, 80, 82, 82, 88, 88, 99, 148, 148, 150, 150, 153, 153, 169, 204, 204, 218, 218, 226, 228, 235, 235, 236, 236, 237, 240, 241, 244, 272, 272, 273, 291, 291, 311], "q = (1/2, 0, 1/2)": [34, 41, 43, 45, 49, 50, 51, 52, 52, 55, 56, 59, 63, 65, 68, 71, 71, 87, 105, 117, 130, 131, 134, 141, 148, 157, 158, 175, 206, 212, 217, 217, 220, 228, 229, 230, 232, 234, 240, 240, 246, 254, 273, 277, 278, 287, 296, 306]}, "dispersion_cm-1": {"(ζ, 0, 0)": {"ζ = 0": [0, 0, 0, 20, 20, 34, 38, 47, 47, 53, 53, 58, 58, 58, 72, 82, 82, 90, 90, 90, 93, 96, 96, 157, 157, 168, 168, 168, 199, 203, 203, 208, 211, 211, 212, 214, 214, 238, 246, 246, 249, 250, 271, 271, 275, 291, 299, 299], "ζ = 3/4*": [34, 34, 39, 41, 43, 44, 46, 51, 55, 58, 60, 62, 68, 75, 78, 81, 82, 84, 95, 100, 105, 128, 143, 146, 150, 154, 164, 194, 205, 211, 216, 217, 218, 221, 230, 231, 233, 237, 238, 242, 249, 261, 262, 271, 272, 289, 293, 305], "ζ = 3/2": [28, 32, 33, 35, 37, 41, 43, 51, 52, 52, 55, 66, 72, 79, 79, 82, 84, 90, 98, 104, 123, 126, 132, 139, 164, 181, 190, 198, 199, 205, 213, 214, 215, 224, 238, 239, 240, 241, 247, 247, 254, 261, 263, 268, 275, 279, 285, 286]}, "(ζ, ζ, 0)": {"ζ = 0": [0, 0, 0, 20, 20, 34, 38, 47, 47, 53, 53, 58, 58, 58, 72, 82, 82, 90, 90, 90, 93, 96, 96, 157, 157, 168, 168, 168, 199, 203, 203, 208, 211, 211, 212, 214, 214, 238, 246, 246, 249, 250, 271, 271, 275, 291, 299, 299], "ζ = 1/3*": [30, 36, 39, 43, 44, 46, 46, 48, 52, 55, 59, 65, 66, 71, 80, 83, 89, 92, 101, 121, 122, 123, 137, 144, 146, 149, 177, 198, 207, 214, 215, 218, 219, 221, 227, 233, 235, 238, 244, 248, 252, 258, 269, 274, 275, 286, 292, 292], "ζ = 1/2": [28, 32, 33, 35, 37, 41, 43, 51, 52, 52, 55, 66, 72, 79, 79, 82, 84, 90, 98, 104, 123, 126, 132, 139, 164, 181, 190, 198, 199, 205, 213, 214, 215, 224, 238, 239, 240, 241, 247, 247, 254, 261, 263, 268, 275, 279, 285, 286]}, "(0, 0, ζ)": {"ζ = 0": [0, 0, 0, 20, 20, 34, 38, 47, 47, 53, 53, 58, 58, 58, 72, 82, 82, 90, 90, 90, 93, 96, 96, 157, 157, 168, 168, 168, 199, 203, 203, 208, 211, 211, 212, 214, 214, 238, 246, 246, 249, 250, 271, 271, 275, 291, 299, 299], "ζ = 3/4*": [17, 17, 33, 33, 39, 44, 48, 48, 49, 59, 59, 62, 62, 65, 78, 81, 81, 85, 92, 92, 99, 111, 111, 153, 153, 168, 168, 169, 208, 208, 213, 213, 215, 216, 217, 217, 221, 236, 246, 246, 246, 260, 269, 270, 270, 296, 296, 299], "ζ = 3/2": [31, 31, 36, 36, 43, 43, 44, 47, 59, 59, 65, 71, 71, 78, 79, 80, 82, 82, 88, 88, 99, 148, 148, 150, 150, 153, 153, 169, 204, 204, 218, 218, 226, 228, 235, 235, 236, 236, 237, 240, 241, 244, 272, 272, 273, 291, 291, 311]}}, "density_of_states": {"bin_width_cm-1": 20, "percent_of_modes": [0, 7, 16, 9, 8, 4, 4, 5, 3, 2, 10, 10, 8, 7, 5, 1]}, "mean_frequency_cm-1": 152, "mean_frequency_by_element_cm-1": {"Ag": 54, "Y": 136, "In": 105, "S": 213}, "debye_temperature_of_the_mean_frequency_K": 292, "widest_gap_cm-1": 0, "zero_point_energy_meV_per_atom": 28.3, "vibrational_free_energy_meV_per_atom": {"50 K": 27, "100 K": 21, "200 K": -3, "298 K": -39, "600 K": -190, "1000 K": -449}, "vibrational_entropy_J_per_K_mol_atoms": {"50 K": 7.1, "100 K": 16.1, "200 K": 29.8, "298 K": 38.9, "600 K": 55.8, "1000 K": 68.4}, "isochoric_heat_capacity_J_per_K_mol_atoms": {"50 K": 9.7, "100 K": 16.7, "200 K": 22.1, "298 K": 23.5, "600 K": 24.6, "1000 K": 24.8}, "isochoric_specific_heat_at_298_K_J_per_g_K": 0.352, "mean_on_site_force_constant_N_per_m": {"Ag": 22, "Y": 123, "In": 91, "S": 93}, "rms_displacement_along_one_axis_at_298_K_Å": {"Ag": 0.181, "Y": 0.113, "In": 0.11, "S": 0.113}, "rms_displacement_along_one_axis_at_0_K_Å": {"Ag": 0.057, "Y": 0.044, "In": 0.042, "S": 0.055}, "rms_displacement_by_axis_at_298_K_Å": {"Ag": {"c": 0.182, "perpendicular to c": 0.181}, "Y": {"c": 0.138, "perpendicular to c": 0.098}, "In": {"c": 0.116, "perpendicular to c": 0.107}, "S": {"c": 0.111, "perpendicular to c": 0.114}}}, "structure": {"cell": {"a": 7.877, "c": 18.574}, "sites": [["Ag", "3a", 0, 0, 0], ["Ag", "9e", 0.5, 0, 0], ["Y", "9d", 0.5, 0, 0.5], ["In", "3b", 0, 0, 0.5], ["S", "6c", 0, 0, 0.2466], ["S", "18h", 0.1629, 0.8371, 0.5807]], "relaxed_in": "r²SCAN+rVV10", "starting_structure": "a calculated one from the Alexandria database"}, "ground_state": {"method": "r²SCAN+rVV10", "program": "dft", "energy_above_hull_meV_per_atom": 43, "magnetic_order": "none"}, "notes_on_the_results": {"notes": ["With so small a gap the electrons are smeared by 0.15 eV, as a metal's are, which can put some of them across it.", "The zone's boundary is listed only where a wave doubles the cell. The softest mode there has 85% of its kinetic energy on Ag. Ag moves furthest.", "The spectrum has no gap wider than 6 cm⁻¹.", "The remaining notes are on the crystal's structure and ground state.", "The crystal's relaxation began in space group C2/m with 16 atoms in the primitive cell, and ended within 0.03 Å of the higher symmetry of space group R-3m."]}, "run_times": {"this_property": ["r²SCAN+rVV10 single point (16 atoms, 128 k-points): 41 s on 4 vCPUs (Intel Xeon).", "r²SCAN+rVV10 single point, 60 runs: from 9 s (16 atoms, 400 k-points) to 5.7 min (32 atoms, 200 k-points) on 16 vCPUs, summing to 67 min.", "phonopy, phonon spectrum and thermal properties from given force constants (16 atoms): 2 s on 4 vCPUs (AMD EPYC).", "phonopy, phonon density of states from given force constants (16 atoms): 1 s on 4 vCPUs (AMD EPYC).", "phonopy, phonon dispersion from given force constants (16 atoms): 2 s on 4 vCPUs (AMD EPYC).", "Together these used 18 vCPU-hours."]}}